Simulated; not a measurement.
{"formula": "CsCdGaF6", "space_group": "Imma", "property": "orbital make-up of the electronic states", "method": {"name": "r²SCAN, with Löwdin's projections of the states", "program": "our DFT code", "known_error": "In our tests on 61 crystals, our DFT code and VASP agreed within 0.05 eV on a centre and 1 point on a share nine times in ten, but another choice of orbitals often changes a share by 10 to 60% of itself, and typically moves a centre by 0.1 eV, or by 0.3 for an early metal's d and 0.7 for a metal's p."}, "notes": ["Our DFT code projects the states on free atoms' orbitals, made orthogonal by Löwdin's method, and our own script averages over energy, so counts and shares are approximate.", "A shell's centre is the mean energy of the middle 80% of its filled states, over all its element's atoms, and its marks are the means around their 10% and 90% points. Its count includes its share of the bonds, so a formally empty shell has one too.", "What a shell has below the lowest energy that is counted, as in the 2s bands of N, O and F, is left out, so its count can be short.", "In our tests against measurement (in arXiv:1505.05245 and arXiv:2007.11150), r²SCAN put the d states of Zn and Cd 1.6 to 3.2 eV too high.", "Energies are from the valence-band top, and states are counted down to −12 eV, or −17 for Cs 5p, Cd 4d and Ga 4s. A shell may have gaps between its marks, so its centre is a mean and needn't be a level. Weight in a distant band can pull a mark far out, and the centre too.", "The shares of the highest filled and the lowest empty state are means over any states that are degenerate with them. Those within 0.3 eV can differ, since a flatter band nearby can outweigh that state.", "The empty d shell of Cs isn't projected on, so the other atoms' shares take in part of that weight.", "These states are calculated without spin–orbit coupling, which would split Cs 5p.", "The remaining notes are on the crystal's structure and ground state.", "The gap of a halide in r²SCAN is typically 25 to 35% too narrow, by our tests."], "caution": "Some of these results are doubtful; see the notes after them.", "structure": {"cell": {"a": 7.57, "b": 7.656, "c": 10.406}, "sites": [["Cs", "4e", 0, 0.25, 0.606], ["Cd", "4a", 0, 0, 0], ["Ga", "4c", 0.25, 0.25, 0.25], ["F", "4e", 0, 0.25, 0.2719], ["F", "4e", 0, 0.25, 0.9005], ["F", "16j", 0.2336, 0.0769, 0.1231]], "relaxed_in": "r²SCAN", "starting_structure": "a calculated one from the Alexandria database"}, "values": {"filled_shells": {"Cs 5p": {"electrons_per_atom": 6.0, "centre_eV": -5.05, "lower_mark_eV": -5.3, "upper_mark_eV": -4.4}, "Cd 4d": {"electrons_per_atom": 9.9, "centre_eV": -4.85, "lower_mark_eV": -5.5, "upper_mark_eV": -2.3}, "Ga 4s": {"electrons_per_atom": 0.4, "centre_eV": -5.91, "lower_mark_eV": -6.6, "upper_mark_eV": -3.6}, "Ga 4p": {"electrons_per_atom": 0.6, "centre_eV": -3.84, "lower_mark_eV": -5.5, "upper_mark_eV": -2.3}, "F 2p": {"electrons_per_atom": 5.7, "centre_eV": -2.11, "lower_mark_eV": -4.6, "upper_mark_eV": -0.9}}, "shares_within_0.3_eV_of_the_valence_band_top_percent": {"F 2p": 76, "Cd 4d": 22, "the rest": 2}, "shares_within_0.3_eV_of_the_conduction_band_bottom_percent": {"Ga 4s": 12, "F 2p": 7, "Ga 4p": 1, "the rest": 80}, "shares_of_the_highest_filled_state_percent": {"F 2p": 76, "Cd 4d": 22, "the rest": 2}, "shares_of_the_lowest_empty_state_percent": {"Ga 4s": 12, "F 2p": 5, "the rest": 83}}, "ground_state": {"method": "r²SCAN", "program": "our DFT code", "energy_above_hull_meV_per_atom": 0, "magnetic_order": "none"}, "notes_on_the_results": {"notes": ["The highest energy at which Cs 5p holds most of the states is −5.05 eV, with no empty range between that and the next filled states.", "The rest of the states lies in shells that aren't named, such as most elements' outer s, or in no orbital, as between the atoms. At the conduction-band bottom it is so large that the named shells are a poor description. Most metals' empty p shells aren't projected on, so their neighbours' counts and shares take in part of that weight."]}, "run_times": {"this_property": ["Our DFT code, r²SCAN single point with density of states (18 atoms, 5×5×5 k-mesh, 11×11×11 k-mesh for the density of states): 60 s on 16 vCPUs (Intel Xeon)."]}}